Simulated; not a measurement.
{"formula": "Sr3Ca2Sb3", "space_group": "P6_3/mcm", "property": "band gap", "method": {"name": "HSE06, without phonons or spin–orbit coupling", "program": "dft", "known_error": "We have no test on such magnets, and in our tests on 44 magnetic insulators of 3d metals HSE06 missed the measured gap by 0.7 eV on average."}, "notes": ["The least direct gap is taken within one spin.", "HSE06 with spin–orbit coupling isn't set up here for magnets.", "Spin–orbit coupling, which is left out, may change this gap."], "caution": "The crystal's structure or ground state is in some doubt; see the notes after the results.", "structure": {"cell": {"a": 9.364, "c": 7.085}, "sites": [["Sr", "6g", 0.2536, 0, 0.25], ["Ca", "4d", "1/3", "2/3", 0], ["Sb", "6g", 0.6075, 0, 0.25]], "relaxed_in": "r²SCAN+rVV10", "starting_structure": "a calculated one from the Alexandria database"}, "values": {"band_gap_eV": 0.09, "gap_type": "between opposite spins", "valence_top_at": "K", "conduction_bottom_at": "Γ", "least_direct_gap_eV": 0.25, "least_direct_gap_at": "Γ", "band_gap_with_spin_orbit_eV": null}, "ground_state": {"method": "r²SCAN+rVV10", "program": "dft", "energy_above_hull_meV_per_atom": 15, "band_gap_eV": 0.0, "band_gap_with_spin_orbit_eV": 0.0, "magnetic_order": "ferromagnetic", "kind_of_order_is_decided_in_this_method": false}, "notes_on_the_results": {"notes": ["The valence top is in the majority spin, and the conduction bottom in the other.", "The remaining notes are on the crystal's structure and ground state.", "The magnetic order is undecided, since a rougher run with opposed spins, which are slight within the atomic spheres, ended near or below parallel spins and wasn't followed up. DFT often gives a metal weak moments that the real one lacks, so this one's may not be real.", "The ground state's bands, in r²SCAN+rVV10, touch or overlap only slightly, and that functional can close a real gap."]}, "run_times": {"this_property": ["HSE06 single point with band energies, 3 runs (16 atoms, 36 k-points, spin-polarised): from 50 s (bands at 2 k-points) to 65 s (bands at 3 k-points) on 32 vCPUs (AMD EPYC), summing to 2.9 min."]}}